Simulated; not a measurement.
{"formula": "CaMoO4", "space_group": "I4_1/a", "property": "point defect", "of": {"defect": "N on O's site"}, "method": {"name": "HSE06 supercell at one k-point, with the atoms relaxed from where r²SCAN left them after a search in PBEsol, and corrected for its size, with r²SCAN's changes of energy in a larger supercell of 144 atoms", "program": "VASP 6.6.1, with our DFT code for the band gap and the permittivities, and pydefect 0.10.1 for the correction", "known_error": "Only two deep acceptors' levels were checked, which were 0.06 and 0.13 eV deeper than measured; it binds localised holes less deeply than our study in r²SCAN, by up to 2 eV in the widest gaps; those tests had no larger supercell and no relaxation in the hybrid."}, "notes": ["Charges from +3 to −1 were calculated, in a supercell of 60 atoms whose images lie 10.0 Å apart. There, at one mean-value k-point, away from Γ, VASP relaxed 36 defect structures with PBEsol, and then, with r²SCAN, the best at each charge that the defect held. A relaxation stops, often at its first step in the second functional, once it is predicted to gain under 4 meV more in the first or 8 meV in the second, and that gain is counted. One that runs out of steps may have up to 50 meV left. The size correction (after Kumagai and Oba) uses a static permittivity of 9.5 to 11.6 by axis.", "The remaining notes are on the crystal's structure and ground state.", "In a wide-gap oxide of Ti, V, Nb, Ta, Mo or W, the gap in r²SCAN is typically 0 to 15% below the measured edge of absorption, by our tests."], "caution": "Some of these results are doubtful; see the notes after them.", "values": {"host_band_gap_eV": 5.06, "stable_charges": [3, 1, 0, -1], "further_charges_may_be_stable": true, "transition_levels": [{"charges": "+3/+1", "above_valence_band_eV": 1.63, "below_conduction_band_eV": 3.43}, {"charges": "+1/0", "above_valence_band_eV": 2.1, "below_conduction_band_eV": 2.97}, {"charges": "0/-1", "above_valence_band_eV": 2.2, "below_conduction_band_eV": 2.86}], "capture_of_a_carrier": {"charge_before": 0, "captures": "electron", "zero_phonon_line_eV": 2.86, "relaxation_energy_eV": 1.17, "mean_phonon_energy_meV": 78, "huang_rhys_factor": 15.0, "classical_barrier_to_nonradiative_capture_eV": 0.61, "emission_peak_if_radiative_eV": 1.69, "emission_width_at_300_K_eV": 0.75}}, "structure": {"origin_choice": 2, "cell": {"a": 5.226, "c": 11.382}, "sites": [["Ca", "4a", 0, 0.25, 0.125], ["Mo", "4b", 0, 0.25, 0.625], ["O", "16f", 0.1505, 0.0075, 0.7098]], "relaxed_in": "r²SCAN", "starting_structure": "a measured one from the Crystallography Open Database"}, "ground_state": {"method": "r²SCAN", "program": "our DFT code", "energy_above_hull_meV_per_atom": 0, "magnetic_order": "none"}, "notes_on_the_results": {"notes": ["VASP then relaxed the perfect cell and six of the defect's structures in HSE06, on the same lattice. The perfect cell's atoms moved by up to 0.02 Å, which gained 0.24 eV, and the defect's structures were given the same moves beforehand. The valence-band top is the perfect cell's highest level, moved by r²SCAN's step from its k-point to the true top. The gap of 5.06 eV is HSE06's by our DFT code on r²SCAN's structure, plus the 0.18 eV by which relaxing widened it at the cell's k-point.", "With r²SCAN, VASP also relaxed the states that are stable or nearly so in a larger supercell, of 144 atoms whose images lie 12.5 Å apart, and corrected them likewise. That changed their energies by +0.24 eV at +3, +0.07 eV at +2, +0.02 eV at +1, −0.01 eV at 0 and +0.01 eV at −1. HSE06 wasn't run in that cell, and its energies at those charges are given the same changes. A still larger cell might move a level by up to as much again, either way.", "As the Fermi level rises through the gap, the defect's charge goes from +3 to +1, then 0, then −1. (+3/+1) lies 1.63 eV above the valence-band top and 3.43 eV below the conduction-band bottom. It takes more than one electron at once, but there the charge +2 lies 0.06 eV higher, so near that a negative U isn't shown. (+1/0) lies 2.10 eV above the valence-band top and 2.97 eV below the conduction-band bottom. (0/−1) lies 2.20 eV above the valence-band top and 2.86 eV below the conduction-band bottom.", "Counting from the valence-band top, the study from r²SCAN's energies, in HSE06's gap of 4.88 eV on r²SCAN's structure, has (+3/+1) at 1.49 eV; (+1/0) unsettled at 1.75 eV; (0/−1) at 2.27 eV. That study's energy at a charge of 0 isn't plain r²SCAN's, whose self-interaction tends to spread a carrier. The trapped hole's energy is taken from its orbital, as calculated in the same structure without that carrier.", "At a charge of −1, it has 1 Mo at 1.71 Å, where O had 1 Mo at 1.76 Å. At a charge of 0, with one unpaired electron and 63% of the atoms' spin on one N, it has 1 Mo at 1.83 Å, where O had 1 Mo at 1.76 Å. At a charge of +1, it has 1 O at 1.44 Å and 1 Mo at 1.89 Å, where O had 1 Mo at 1.76 Å, and lies 0.4 Å off the site, and one O atom has moved 1.0 Å towards the defect's site. At a charge of +3, it has 2 O at 1.37 to 1.44 Å, where O had 1 Mo at 1.76 Å (of which 1 Mo is now 2.03 Å away), and lies 1.3 Å off the site.", "The defect's own relaxation in HSE06 gained 0.02 eV at +3, 0.02 eV at +2, 0.01 eV at +1, 0.02 eV at 0 and 0.01 eV at −1. With self-interaction taken out, the study in r²SCAN traps a hole 2.27 eV from the valence-band top, at a charge of 0. Methods can differ by half an eV or more on such a carrier, even on one structure.", "At a charge of 0 the defect can capture an electron from the conduction-band bottom, which frees 2.86 eV. The atoms then move, by 2.0 amu^½ Å in mass-weighted distance, and give 1.17 eV to phonons, so the emission peaks at 1.69 eV. Of that relaxation, 0.38 eV is the correction for the cell's size, mostly for the ions' polarisation beyond it. The motion and its forces are only those within the cell. By the forces that set off that motion, the phonons' mean energy is 78 meV, and so the Huang–Rhys factor is 15. That makes the band 0.71 eV wide at half its height in the cold, and 0.75 eV at 300 K. The two states' parabolas cross 0.61 eV up, which is the classical barrier to capture without light. Any error in HSE06's gap passes into these energies. Stiff modes rule the phonons' mean energy, so the Huang–Rhys factor is a lower bound. In our one test, HSE06 put the emission of C in GaN 0.6 eV too low.", "At a charge of +3 at least one starting structure didn't settle, or rearranged the whole cell, and is left out.", "No charge more positive than +3 was calculated, though it may reach one, so a level may be missing. Only the nearest neighbours are listed, so longer bonds may be left out.", "The charge 0 is stable by only 0.05 eV, which is within this method's error, so it may not be stable at all. In such a compound of Mo, HSE06's gap may be too wide as well as too narrow, and the levels' depths err with it.", "The remaining notes are on the crystal's structure and ground state.", "Learned potentials relaxed some other structures of this formula and put them higher, and DFT didn't calculate them, so one may still be lower."]}, "run_times": {"this_property": ["Our DFT code, r²SCAN single point (12 atoms, 75 k-points): 8 s on 4 vCPUs (AMD EPYC).", "Our DFT code, HSE06 single point with band energies (12 atoms, 32 k-points, bands at 2 k-points): 21 s on 16 vCPUs (AMD EPYC).", "Our DFT code, r²SCAN single point with band energies (12 atoms, 128 k-points, bands at 4 k-points): 6 s on 4 vCPUs (AMD EPYC).", "Our DFT code, r²SCAN DFPT Γ-point phonons, permittivity and Born charges with their ground state (12 atoms, 75 k-points, further k-points of its own for the field's response): 16 s on 16 vCPUs (AMD EPYC).", "pydefect, finite-size charge corrections, 53 runs: 2 to 4 s each on 4 vCPUs, summing to 2.1 min.", "Its runs, timed or not, include those on the perfect crystal, and the semilocal search for the defect's structures."]}}